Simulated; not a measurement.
{"formula": "MgPtZn2", "space_group": "I4/mmm", "property": "relaxed structure and formation energy", "method": {"name": "r²SCAN", "program": "our DFT code", "known_error": "On alloys and other crystals with few anions or none in our tests, it missed measured formation enthalpies by 0.05 eV per atom and volumes by 1.5% on average. Its competing phases and elements may have used one too. Put on one zero, their energies agreed within 0.13 meV per atom in nine of ten, but about one magnetic run in fifty ended in another state."}, "notes": ["A learned potential took the relaxation's first steps, and DFT finished it. No distortion of lower symmetry was looked for, except any that an order of spins or orbitals brings, so the crystal may be unstable against one.", "The values with spin–orbit coupling rest on a further run, with no atom moved. All the others leave it out. In our tests on six compounds, our DFT code and VASP differed by 0.01 eV per atom on average in the coupling's effect on the formation energy.", "The hull is built from a list of measured and predicted phases of these elements, in the same method. Most of those were relaxed by a learned potential and then loosely by DFT, which in a few left the potential's cell as it was.", "In our tests the cohesive energies of 22 transition metals missed by 0.4 eV per atom on average, and a compound carries its elements' errors in proportion.", "The states at the Fermi level are averaged over about 0.1 eV.", "The formation energy is relative to hcp Mg, fcc Pt and hcp Zn."], "caution": "Some of these results are doubtful; see the notes after them.", "values": {"formation_energy_eV_per_atom": -0.544, "energy_above_hull_meV_per_atom": 4, "cohesive_energy_eV_per_atom": 3.13, "band_gap_eV": 0.0, "states_at_fermi_level_per_eV_per_atom": 0.22, "unenhanced_sommerfeld_coefficient_mJ_per_K2_per_mol_of_atoms": 0.51, "density_g_per_cm3": 9.9, "volume_Å3_per_atom": 14.68, "magnetic_order": "none", "formation_energy_with_spin_orbit_eV_per_atom": -0.529, "band_gap_with_spin_orbit_eV": 0.0, "states_at_fermi_level_with_spin_orbit_per_eV_per_atom": 0.21, "dimensions_of_bonding": 3, "is_polar": false, "nearest_neighbours_Å": {"Mg–Pt": 2.71, "Zn–Zn": 2.71}, "neighbours": {"Mg": "4 Pt at 2.71 Å and 8 Zn at 2.77 Å [cuboctahedron]", "Pt": "4 Mg at 2.71 Å and 8 Zn at 2.77 Å [cuboctahedron]", "Zn": "4 Zn at 2.71 Å, 4 Mg at 2.77 Å and 4 Pt at 2.77 Å [cuboctahedron]"}, "shortest_distances_of_other_pairs_Å": {"Mg–Mg": 3.84, "Pt–Pt": 3.84}, "lowest_mixture_of_other_formulas": [{"formula": "Mg2PtZn3", "space_group": "R-3m", "share_of_atoms": 0.375, "formation_energy_eV_per_atom": -0.485, "structure_is_from": "Alexandria"}, {"formula": "MgPtZn", "space_group": "Imma", "share_of_atoms": 0.375, "formation_energy_eV_per_atom": -0.683, "structure_is_by_analogy": true}, {"formula": "PtZn3", "space_group": "I4/mmm", "share_of_atoms": 0.25, "formation_energy_eV_per_atom": -0.441, "structure_is_from": "the Materials Project"}], "energy_above_that_mixture_meV_per_atom": 4}, "structure": {"cell": {"a": 3.836, "c": 7.979}, "sites": [["Mg", "2a", 0, 0, 0], ["Pt", "2b", 0, 0, 0.5], ["Zn", "4d", 0, 0.5, 0.25]], "relaxed_in": "r²SCAN", "before_relaxation": {"source": "a calculated one from the Open Quantum Materials Database", "space_group": "I4/mmm", "cell": {"a": 3.86, "c": 8.095}, "sites": [["Mg", "2a", 0, 0, 0], ["Pt", "2b", 0, 0, 0.5], ["Zn", "4d", 0, 0.5, 0.25]]}}, "notes_on_the_results": {"notes": ["Learned potentials relaxed some other structures of this formula and put them higher, and DFT didn't calculate them, so one may still be lower. The nearest is in space group Fm-3m, and is estimated to lie about 55 meV per atom higher.", "The relaxed crystal is itself among the listed phases, one from OQMD.", "No lower state came from starting with parallel spins."]}, "run_times": {"relaxation_and_ground_state": ["The learned potential PET-MAD, first guess at the structure, which DFT may not use (4 atoms): 20 s on 4 vCPUs (AMD EPYC).", "Our DFT code, r²SCAN single point, 4 runs (4 atoms): from 3 s (600 k-points, light settings) to 6 s (147 k-points, spin-polarised) on 4 vCPUs, summing to 17 s.", "Our DFT code, r²SCAN relaxation, 2 runs (4 atoms): 3 s (600 k-points, 4 steps) and 13 s (3,456 k-points, 6 steps) on 4 vCPUs (AMD EPYC).", "Our DFT code, r²SCAN single point with band energies (4 atoms, 800 k-points, bands at 301 k-points): 5 s on 16 vCPUs (AMD EPYC).", "Our DFT code, r²SCAN single point with density of states (4 atoms, 15×15×15 k-mesh): 6 s on 16 vCPUs (AMD EPYC).", "Our DFT code, r²SCAN+SOC single point with density of states (4 atoms, 15×15×15 k-mesh): 3 s on one H100 GPU.", "Together these used 6.5 vCPU-minutes and 3 s of an H100."]}}